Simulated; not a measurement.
{"formula": "Rb7Cu3O8", "space_group": "P1", "property": "band gap", "method": {"name": "HSE06, without phonons or spin–orbit coupling, but for the values that name the coupling", "program": "dft", "known_error": "In our one test on a compound with trivalent Cu, Ag or Au, the mixed-valent AgO, HSE06's gap was a few tenths of an eV narrower than the measured one, though it often overstates other metals' gaps between d levels."}, "notes": ["If this gap lies between the filled and the empty d levels of Cu, HSE06 may overstate it, since in pyrite it sets such levels over 1 eV farther apart than GW does (Zhang and Jiang, 2021, Front. Chem. 9, 747972).", "HSE06's band edges were sought on its k-mesh, at points where the ground state's bands lie at or near their edges, and where its own levels pointed to a narrower gap. So a place that symmetry doesn't fix is usually taken from those bands, and is only rough.", "Coordinates of k are in the reciprocal axes of the conventional cell."], "structure": {"cell": {"a": 6.325, "b": 6.951, "c": 8.694, "alpha": 71.08, "beta": 76.36, "gamma": 83.79}, "sites": [["Rb", "1a", 0, 0, 0], ["Rb", "1a", 0.0068, 0.0351, 0.5705], ["Rb", "1a", 0.3293, 0.5094, 0.0625], ["Rb", "1a", 0.522, 0.8214, 0.2247], ["Rb", "1a", 0.5314, 0.7552, 0.6375], ["Rb", "1a", 0.6608, 0.25, 0.3218], ["Rb", "1a", 0.8855, 0.5433, 0.8954], ["Cu", "1a", 0.0173, 0.6335, 0.3788], ["Cu", "1a", 0.2644, 0.3937, 0.6048], ["Cu", "1a", 0.5053, 0.1536, 0.8369], ["O", "1a", 0.1303, 0.6473, 0.5581], ["O", "1a", 0.2128, 0.405, 0.4034], ["O", "1a", 0.3153, 0.3856, 0.8049], ["O", "1a", 0.3962, 0.1382, 0.6557], ["O", "1a", 0.6067, 0.2105, 0.9962], ["O", "1a", 0.6463, 0.9059, 0.8688], ["O", "1a", 0.8679, 0.8746, 0.3567], ["O", "1a", 0.9176, 0.5866, 0.2146]], "relaxed_in": "r²SCAN", "starting_structure": "a guess, made by putting other elements into another crystal's structure, and relaxing or resizing it with learned potentials"}, "values": {"band_gap_eV": 2.62, "gap_type": "indirect", "valence_top_at": "zone-boundary point k = (0.5, 0.5, 0.5)", "conduction_bottom_at": "Γ", "least_direct_gap_eV": 2.67, "least_direct_gap_at": "near k = (0.25, 0, 0)", "band_gap_with_spin_orbit_eV": 2.62}, "ground_state": {"method": "r²SCAN", "program": "dft", "energy_above_hull_meV_per_atom": 8, "band_gap_eV": 1.4, "magnetic_order": "none"}, "notes_on_the_results": {"notes": ["Spin–orbit coupling doesn't change the gap in r²SCAN on this structure, and so is taken not to change HSE06's.", "In hindsight, the test on AgO probably shows no error of HSE06's."]}, "run_times": {"this_property": ["HSE06 single point with band energies (18 atoms, 48 k-points, bands at 4 k-points): 81 s on 32 vCPUs (Intel Xeon).", "r²SCAN+SOC single point with band energies (18 atoms, 36 k-points, with a search for the band edges over many further k-points): 2.5 min on 16 vCPUs (Intel Xeon).", "Together these used 83 vCPU-minutes.", "Of these, the runs added for a study of the band edges with spin–orbit coupling (methods run: r²SCAN+SOC) used 39 vCPU-minutes.", "A calculation may also rest on runs that weren't added for it."]}}